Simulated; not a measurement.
{"formula": "K2SrGeO4", "space_group": "I-4", "property": "orbital make-up of the electronic states", "method": {"name": "r²SCAN, with Löwdin's projections of the states", "program": "our DFT code", "known_error": "In our tests on 61 crystals, our DFT code and VASP agreed within 0.05 eV on a centre and 1 point on a share nine times in ten, but another choice of orbitals often changes a share by 10 to 60% of itself, and typically moves a centre by 0.1 eV, or by 0.3 for an early metal's d and 0.7 for a metal's p."}, "notes": ["Our DFT code projects the states on free atoms' orbitals, made orthogonal by Löwdin's method, and our own script averages over energy, so counts and shares are approximate.", "A shell's centre is the mean energy of the middle 80% of its filled states, over all its element's atoms, and its marks are the means around their 10% and 90% points. Its count includes its share of the bonds, so a formally empty shell has one too.", "What a shell has below the lowest energy that is counted, as in the 2s bands of N, O and F, is left out, so its count can be short.", "Energies are from the valence-band top, and states are counted down to −12 eV, or −17 for K 3p and Ge 4s. A shell may have gaps between its marks, so its centre is a mean and needn't be a level. Weight in a distant band can pull a mark far out, and the centre too.", "The shares of the highest filled and the lowest empty state are means over any states that are degenerate with them. Those within 0.3 eV can differ, since a flatter band nearby can outweigh that state.", "The empty d shell of Sr is projected on for the shares, and not for the counts.", "The d shell of Sr is wide enough to take in part of the neighbours' states, so its weight in the filled states can be too high.", "The remaining notes are on the crystal's structure and ground state.", "The gap in r²SCAN is typically 20 to 30% too narrow, by our tests."], "caution": "Some of these results are doubtful; see the notes after them.", "structure": {"cell": {"a": 6.048, "c": 8.096}, "sites": [["K", "2a", 0, 0, 0], ["K", "2c", 0, 0.5, 0.25], ["Sr", "2b", 0, 0, 0.5], ["Ge", "2d", 0, 0.5, 0.75], ["O", "8g", 0.1591, 0.3089, 0.6345]], "relaxed_in": "r²SCAN", "starting_structure": "a calculated one from the Alexandria database"}, "values": {"filled_shells": {"K 3p": {"electrons_per_atom": 6.0, "centre_eV": -12.19, "lower_mark_eV": -12.9, "upper_mark_eV": -11.4}, "Ge 4s": {"electrons_per_atom": 0.5, "centre_eV": -5.58, "lower_mark_eV": -7.5, "upper_mark_eV": -5.5}, "Ge 4p": {"electrons_per_atom": 1.0, "centre_eV": -2.77, "lower_mark_eV": -3.0, "upper_mark_eV": -2.4}, "O 2p": {"electrons_per_atom": 5.2, "centre_eV": -1.18, "lower_mark_eV": -3.5, "upper_mark_eV": -0.1}}, "shares_within_0.3_eV_of_the_valence_band_top_percent": {"O 2p": 95, "Sr 4d": 2, "the rest": 3}, "shares_within_0.3_eV_of_the_conduction_band_bottom_percent": {"O 2p": 5, "Ge 4s": 2, "the rest": 93}, "shares_of_the_highest_filled_state_percent": {"O 2p": 96, "Sr 4d": 1, "the rest": 3}, "shares_of_the_lowest_empty_state_percent": {"O 2p": 3, "Ge 4s": 2, "the rest": 95}}, "ground_state": {"method": "r²SCAN", "program": "our DFT code", "energy_above_hull_meV_per_atom": 58, "magnetic_order": "none"}, "notes_on_the_results": {"notes": ["The highest energy at which K 3p holds most of the states is −11.37 eV, and the next band begins 5.55 eV above that.", "The rest of the states lies in shells that aren't named, such as most elements' outer s, or in no orbital, as between the atoms. At the conduction-band bottom it is so large that the named shells are a poor description. Most metals' empty p shells aren't projected on, so their neighbours' counts and shares take in part of that weight."]}, "run_times": {"this_property": ["Our DFT code, r²SCAN single point with density of states, 2 runs (8 atoms, 6×6×6 k-mesh, 13×13×13 k-mesh for the density of states): 33 to 39 s each on 16 vCPUs (Intel Xeon).", "Of these, the runs added for the analysis of the shells (methods run: r²SCAN) used 8.8 vCPU-minutes.", "Of these, the runs added for the analysis of the band edges (methods run: r²SCAN) used 10 vCPU-minutes.", "A calculation may also rest on runs that weren't added for it."]}}